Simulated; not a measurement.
{"formula": "CuHg2GaSe4", "space_group": "I-4", "property": "orbital make-up of the electronic states", "method": {"name": "r²SCAN+rVV10, with Löwdin's projections of the states", "program": "our DFT code", "known_error": "In our tests on 61 crystals, our DFT code and VASP agreed within 0.05 eV on a centre and 1 point on a share nine times in ten, but another choice of orbitals often changes a share by 10 to 60% of itself, and typically moves a centre by 0.1 eV, or by 0.3 for an early metal's d and 0.7 for a metal's p."}, "notes": ["Our DFT code projects the states on free atoms' orbitals, made orthogonal by Löwdin's method, and our own script averages over energy, so counts and shares are approximate.", "A shell's centre is the mean energy of the middle 80% of its filled states, over all its element's atoms, and its marks are the means around their 10% and 90% points. Its count includes its share of the bonds, so a formally empty shell has one too.", "Energies are from the Fermi level, and states are counted down to −12 eV, or −17 for Hg 5d, Ga 4s, Ga 4p and Se 4p. A shell may have gaps between its marks, so its centre is a mean and needn't be a level. Weight in a distant band can pull a mark far out, and the centre too.", "Densities of states are of both spins, and are converged to about 5%, except beside narrow peaks and in dips. Those at the Fermi level are averaged over about 0.1 eV, so beside a steep edge they take in its tail.", "The rest of the states lies in shells that aren't named, such as most elements' outer s, or in no orbital, as between the atoms. Most metals' empty p shells aren't projected on, so their neighbours' counts and shares take in part of that weight.", "These states are calculated without spin–orbit coupling, which would split Hg 5d and Se 4p.", "The remaining notes are on the crystal's structure and ground state.", "r²SCAN+rVV10 puts Cu's and Ag's filled d levels too high, so such a compound's gap is typically 0.6 to 1.1 eV too narrow, and can close."], "caution": "Some of these results are doubtful; see the notes after them.", "structure": {"cell": {"a": 5.9, "c": 11.474}, "sites": [["Cu", "2a", 0, 0, 0], ["Hg", "2b", 0, 0, 0.5], ["Hg", "2c", 0, 0.5, 0.25], ["Ga", "2d", 0, 0.5, 0.75], ["Se", "8g", 0.2115, 0.2487, 0.8768]], "relaxed_in": "r²SCAN+rVV10", "starting_structure": "a calculated one from the Alexandria database"}, "values": {"filled_shells": {"Cu 3d": {"electrons_per_atom": 9.8, "centre_eV": -1.74, "lower_mark_eV": -3.3, "upper_mark_eV": -0.6}, "Hg 5d": {"electrons_per_atom": 10.0, "centre_eV": -7.07, "lower_mark_eV": -7.4, "upper_mark_eV": -5.8}, "Ga 4s": {"electrons_per_atom": 1.1, "centre_eV": -7.99, "lower_mark_eV": -14.2, "upper_mark_eV": -4.2}, "Ga 4p": {"electrons_per_atom": 1.7, "centre_eV": null, "lower_mark_eV": null, "upper_mark_eV": -2.1}, "Se 4p": {"electrons_per_atom": 4.8, "centre_eV": -3.32, "lower_mark_eV": -6.5, "upper_mark_eV": -0.9}}, "states_at_the_fermi_level_per_eV_per_atom": 0.004, "mean_states_per_eV_per_atom_in_ranges_from_the_fermi_level": {"−1.5 to 0 eV": 0.69, "−0.3 to 0 eV": 0.2, "0 to 0.3 eV": 0.001, "0 to 1.5 eV": 0.05}, "shares_at_the_fermi_level_percent": {"Se 4p": 60, "Cu 3d": 33, "Hg 5d": 3, "the rest": 3}, "states_at_the_fermi_level_per_eV_per_atom_of_its_element": {"Cu 3d": 0.01, "Hg 5d": 0.001, "Ga 4s": 0.0, "Ga 4p": 0.0, "Se 4p": 0.004}}, "ground_state": {"method": "r²SCAN+rVV10", "program": "our DFT code", "energy_above_hull_meV_per_atom": 10, "magnetic_order": "none"}, "notes_on_the_results": {"notes": ["Part of Ga 4p lies far down, among the s bands, which pull its lower mark down to −13.6 eV, and can pull its centre too, which comes out at −6.59 eV, so neither is given as a value.", "Averaged over about 0.1 eV, the curve that gives the ranges' means has 0.043 at its own Fermi level, so the figures at the Fermi level depend much on how the states are smeared and sampled.", "Within 1.5 eV of the Fermi level the density of states, per eV and atom and averaged over about 0.1 eV, is highest (1.12) at the lower end of that range. Unaveraged, it is under 0.002, as in a gap or a very light band, from about +0.01 to +0.31 eV."]}, "run_times": {"this_property": ["Our DFT code, r²SCAN+rVV10 single point with density of states (8 atoms, 7×7×7 k-mesh, 13×13×13 k-mesh for the density of states): 42 s on 16 vCPUs (AMD EPYC)."]}}